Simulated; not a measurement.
{"formula": "Cs3Pr2PmS6", "space_group": "C2/m", "property": "point defect", "of": {"defect": "Cs vacancy", "site": ["Cs", "4g", 0, 0.3327, 0]}, "method": {"name": "HSE06 supercell at one k-point, with the atoms held where r²SCAN+rVV10 left them after a search in PBEsol, and corrected for its size", "program": "VASP 6.6.1, with our DFT code for the band gap and the permittivities, and pydefect 0.10.1 for the correction", "known_error": "This sort of defect wasn't checked systematically, but donors' levels deeper than 0.1 eV were 0.3 eV from measured ones on average, and anion vacancies' 0.5 eV; it binds localised holes less deeply than our study in r²SCAN, by up to 2 eV in the widest gaps."}, "notes": ["The remaining notes are on the crystal's structure and ground state.", "Pr and Pm are calculated as trivalent, with their 4f electrons held in the core, so those moments and levels are left out. Their PAW files are pslibrary's, regenerated with an added f projector that was set by agreement with VASP.", "The gap in r²SCAN+rVV10 is usually too narrow, but the 4f levels that are left out, above all Pr's and Tb's, can really lie inside a wide gap, and make the real one narrower still."], "caution": "Some of these results are doubtful; see the notes after them.", "values": {"host_band_gap_eV": 3.0, "stable_charges": [0, -1], "further_charges_may_be_stable": true, "transition_levels": [{"charges": "0/-1", "above_valence_band_eV": null, "below_conduction_band_eV": null}]}, "structure": {"cell": {"a": 7.309, "b": 12.66, "c": 8.42, "beta": 106.81}, "sites": [["Cs", "2a", 0, 0, 0], ["Cs", "4g", 0, 0.3327, 0], ["Pr", "4h", 0, 0.1667, 0.5], ["Pm", "2d", 0, 0.5, 0.5], ["S", "4i", 0.2336, 0, 0.6893], ["S", "8j", 0.2278, 0.3352, 0.6891]], "relaxed_in": "r²SCAN+rVV10", "starting_structure": "a calculated one from the Alexandria database"}, "ground_state": {"method": "r²SCAN+rVV10", "program": "our DFT code", "energy_above_hull_meV_per_atom": 3, "magnetic_order_without_4f_moments": "none"}, "notes_on_the_results": {"notes": ["Charges from +1 to −1 were calculated, in a supercell of 48 atoms whose images lie 11.9 Å apart. There, at one mean-value k-point, away from Γ, VASP relaxed six defect structures with PBEsol, and then, with r²SCAN+rVV10, the best at each charge that the defect held. A relaxation stops, often at its first step in the second functional, once it is predicted to gain under 4 meV more in the first or 8 meV in the second, and that gain is counted. One that runs out of steps may have up to 50 meV left. The size correction (after Kumagai and Oba) uses a static permittivity of 8.7 to 14.4 by axis. Of two sites it is on the one that is lowest at a charge of −1, by 0.00 eV in PBEsol. Its other charges were started only there, and on another site its levels may differ.", "VASP then ran HSE06 on two of the defect's structures and on the perfect cell, with the atoms held. Those are the states that were stable in r²SCAN or might become so, and the hybrid hasn't tested any other charge. The valence-band top is the perfect cell's highest level, moved by r²SCAN's step from its k-point to the true top, and the gap of 3.0 eV is HSE06's by our DFT code. The 4f electrons of Pr and Pm are held in the core, so any band edge, level or trapping that they would bring is left out.", "As the Fermi level rises through the gap, the defect's charge goes from 0 to −1. (0/−1) isn't settled: at a charge of 0, the study in r²SCAN, with self-interaction taken out, traps its hole, and the hybrid binds it less than that study does, and by under 0.6 eV if at all, on a structure from that study. It isn't known whether the defect can turn positive.", "Counting from the valence-band top, the study from r²SCAN+rVV10's energies, in the same gap, has (0/−1) at 0.41 eV. That study's energy at a charge of 0 isn't plain r²SCAN's, whose self-interaction tends to spread a carrier. The trapped hole's energy is taken from its orbital, as calculated in the same structure without that carrier.", "At a charge of −1, its 6 nearest S (at first 3.49 Å away) move about 0.05 Å outwards, and its 6 nearest Cs (at first 4.22 Å away) move about 0.15 Å inwards.", "In HSE06 some of the charge is in a band at a charge of 0, so that state is left out.", "With self-interaction taken out, the study in r²SCAN traps a hole 0.41 eV from the valence-band top, at a charge of 0. Methods can differ by half an eV or more on such a carrier, even on one structure.", "These further numbers aren't settled. A state at a charge of 0 isn't counted, since some of the charge is in a band. If it is counted, then by HSE06's own states, at 0 and −1, (0/−1) lies 0.17 eV above the valence-band top. The energy of so spread a hole depends on the cell. At its one k-point, the perfect crystal's highest filled level lies 0.14 eV below the valence-band top, and the hole gains up to 0.09 eV by exchange with itself.", "No starting structure put a second hole into the first one's distortion, so a state with two may lie lower than any here, which would deepen its level or add one.", "The study in r²SCAN has these doubts, which the hybrid hasn't tested. With the Fermi level at the valence-band top, Pr on Cs's site and a distant vacancy of Pr together cost 0.9 eV less, so there this vacancy may turn into such a pair.", "HSE06 often makes so wide a gap too narrow, by a few tenths of an eV or, in the widest, by over 2 eV, so levels may lie further from one edge or both than is given, and one just inside the true gap may be missed."]}, "run_times": {"this_property": ["Our DFT code, r²SCAN single point, 2 runs (12 atoms): 15 s (30 k-points) and 28 s (100 k-points) on 4 vCPUs (Intel Xeon).", "Our DFT code, r²SCAN single point with band energies, 2 runs (12 atoms, 30 k-points): 12 s (bands at 77 k-points) and 14 s (bands at 51 k-points) on 16 vCPUs (Intel Xeon).", "Our DFT code, r²SCAN single point with band energies, 2 runs (12 atoms): 18 s (48 k-points, bands at 4 k-points) and 29 s (30 k-points, bands at 36 k-points) on 4 vCPUs (Intel Xeon).", "Our DFT code, HSE06 single point with band energies (12 atoms, 30 k-points, bands at 5 k-points): 2.4 min on 16 vCPUs (AMD EPYC).", "Our DFT code, r²SCAN DFPT Γ-point phonons, permittivity and Born charges with their ground state (12 atoms, 45 k-points, 288-point k-mesh for the field's response in a reduced basis, 336-point k-mesh for the sum of the electric susceptibility): 4.1 min on 16 vCPUs (AMD EPYC).", "pydefect, finite-size charge corrections, 10 runs: 1 to 4 s each on 4 vCPUs (AMD EPYC), summing to 17 s.", "Its runs, timed or not, include those on the perfect crystal, and the semilocal search for the defect's structures."]}}